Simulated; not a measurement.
{"material": "amorphous Si₃N₄", "defect": "interstitial H", "method": "These results are calculated by density functional theory, in the hybrid HSE06 unless a key names another functional. The film is modelled by 6 periodic cells, with no surface, which were chosen from 32 for a low energy, a wide gap and few dangling bonds. First learned NEP potentials quenched them from the melt at about 20 K/ps and a chosen density, with springs against gas molecules, and the learned PET-MAD-S 1.6 annealed those. r²SCAN then aged each by keeping whichever of over 100 local disturbances lowered it, and r²SCAN+rVV10 relaxed it to zero stress. Plain r²SCAN then relaxed its atoms once more. Each site is a random hollow of a cell. The film only relaxes about the defect, and isn't melted or annealed with it, so an impurity that was there during growth may be bonded otherwise. The search can move the defect by a bond or more, and to another place at each charge. Our plane-wave PAW DFT code relaxed each charge at fixed volume and spin, first in r²SCAN (500 eV) from distorted starts and from the neighbouring charges' structures, and then in HSE06 (450 eV) from the best of those, at Γ. Spin–orbit coupling and zero-point motion are left out. Charged cells have Kumagai and Oba's correction, and vertical levels that of Gake et al., both in our own code, with the film's dielectric constants from perturbation theory in r²SCAN, at Γ in one to three of its cells.", "known_error": "In our tests, mostly on vacancies, H and main-group guests in oxides and nitrides, a site's thermodynamic level in HSE06 moved by 0.05 eV in VASP at the same structures (root mean square), by 0.2 in a cell four times as large, and by 0.2 with 60% more starts, which moved a mean of six sites by 0.1. Most hardly moved, and a few by 1 eV or more. Those starts moved HSE06's vertical levels by 0.4 eV, and formation energies in both HSE06 and r²SCAN by 0.2, apart from two sites in Si₃N₄. Where we compared them, HSE06's gaps of such cells lay from about 1.5 eV under measured ones (SiO₂ and AlN) to about 1 over (Nb₂O₅), so whether a level near an edge is in a real film's gap isn't settled.", "check_against_measurements": "We found no measured level of an identified defect in an amorphous nitride. In HSE06, eleven vertical levels in amorphous oxides were 0.9 eV from measured absorption, photoemission and detrapping energies (root mean square), which misses our bar of 0.6, though an absorption also has the attraction that these leave out. The error in a change was 1.2 eV, against 2.1 for predicting none. HSE06's thermodynamic levels in two silicate glasses failed against redox potentials in melts: under 80% of pairs were in order, and changes were worse than predicting none. A melt compensates each charge and these cells don't, and the errors follow the defect's charge, by about 1 eV for each unit.", "warnings": [], "definitions": "A level is the Fermi level at which two relaxed charges are equal in energy, whatever barrier lies between them. A vertical level keeps the atoms of its first charge, and has no attraction between electron and hole. Each method's edges are its own highest filled and lowest empty levels of the same cell with nothing added. They can be tail states, and they and the film's own traps can lie on the miscoordinated atoms that a fast quench leaves. U is the level at which a charge gains an electron less that at which it loses one. It is given only at sites where every carrier is on or beside the defect, so its mean needn't be the difference of the mean levels. A carrier counts as spread if under about half of it lies in a sphere of 15 atoms' volume. So small a cell can't hold a shallow, hydrogen-like state. A state with no unpaired electron is spin-restricted. Each method has its own state of each charge, which is the lowest that it found, except that one with a spread carrier has to be 0.7 eV lower to count, and one with a carrier trapped elsewhere 0.5 eV. Charges that weren't tried can be lower, as the film itself can trap further carriers. A bond is any contact within 0.45 Å of the covalent radii's sum that no third atom bridges at over 80°. Formation energies have the Fermi level at the method's own valence edge, and exchange atoms with H₂ molecules. They leave out what the glass itself gained, where undoing the defect shows a gain. An atom's spin or share is that in its Voronoi cell.", "charges_tried": ["+1", "0", "−1"], "site": "7 of 12", "place_angstrom": [4.92, 8.05, 9.3], "the_host_cells_atoms_by_number_of_bonds_in_r2scan": {"N": {"2": 2, "3": 59, "4": 3}, "Si": {"4": 47, "5": 1}}, "structure_before_relaxing_made_from_the_r2scan_host": {"lattice_angstrom": [[10.575, -0.064, 0.261], [-0.064, 10.598, 0.263], [0.263, 0.264, 11.013]], "positions_angstrom": {"N1": [5.86, 10.84, 11.1], "N2": [1.04, 10.21, 10.11], "N3": [1.37, 6.85, 0.72], "N4": [6.43, 2.37, 1.78], "N5": [6.8, 9.66, 8.43], "N6": [8.39, 6.2, 10.45], "N7": [9.11, 1.7, 3.11], "N8": [3.41, 5.21, 10.64], "N9": [2.42, 2.71, 6.55], "N10": [6.67, 8.37, 11.04], "N11": [2.14, 8.82, 8.37], "N12": [4.31, 4.57, 7.54], "N13": [10.57, 7.93, 3.21], "N14": [2.46, 6.14, 8.75], "N15": [5.8, 4.85, 0.33], "N16": [7.61, 4.13, 3.67], "N17": [10.26, 10.36, 1.89], "N18": [6.0, 1.8, 7.98], "N19": [4.03, 0.7, 6.29], "N20": [7.78, 2.88, 6.27], "N21": [1.61, 2.52, 3.01], "N22": [7.38, 2.46, 10.07], "N23": [0.66, 5.0, 5.82], "N24": [8.38, 9.47, 3.97], "N25": [6.26, 0.21, 5.34], "N26": [8.85, 6.24, 7.53], "N27": [10.48, 2.3, 5.57], "N28": [8.78, 1.52, 8.12], "N29": [8.35, 6.68, 4.36], "N30": [3.2, 0.76, 8.81], "N31": [2.04, 1.33, 0.42], "N32": [7.31, 10.53, 1.84], "N33": [10.16, 8.44, 5.83], "N34": [1.06, 0.19, 6.83], "N35": [1.49, 5.61, 3.24], "N36": [4.04, 6.52, 1.69], "N37": [0.43, 5.0, 10.42], "N38": [5.37, 7.15, 4.33], "N39": [10.44, 2.09, 10.45], "N40": [3.53, 3.65, 1.97], "N41": [6.86, 6.54, 2.11], "N42": [10.54, 3.8, 8.13], "N43": [7.3, 8.27, 6.18], "N44": [0.49, 6.99, 7.58], "N45": [6.46, 5.39, 5.93], "N46": [9.54, 5.72, 2.01], "N47": [3.12, 4.54, 4.73], "N48": [3.68, 8.89, 10.78], "N49": [2.29, 3.32, 9.22], "N50": [8.63, 10.54, 10.34], "N51": [7.07, 4.43, 8.45], "N52": [9.64, 9.11, 8.41], "N53": [4.94, 8.86, 2.1], "N54": [4.69, 2.59, 10.42], "N55": [8.99, 0.14, 5.95], "N56": [4.15, 0.78, 2.23], "N57": [5.3, 2.98, 5.49], "N58": [2.66, 7.0, 5.89], "N59": [3.76, 9.32, 4.57], "N60": [6.28, 6.78, 8.38], "N61": [2.3, 9.06, 2.24], "N62": [4.75, 8.52, 6.75], "N63": [8.3, 3.71, 0.99], "N64": [0.56, 10.64, 4.13], "Si65": [5.8, 1.62, 9.67], "Si66": [0.72, 9.53, 2.73], "Si67": [7.63, 9.87, 5.49], "Si68": [2.42, 4.09, 3.21], "Si69": [3.72, 9.75, 2.94], "Si70": [4.95, 8.96, 0.35], "Si71": [2.12, 7.3, 7.59], "Si72": [2.7, 9.78, 9.67], "Si73": [0.77, 0.85, 11.01], "Si74": [4.17, 4.9, 0.93], "Si75": [7.39, 2.81, 8.03], "Si76": [10.58, 10.13, 5.98], "Si77": [6.89, 6.89, 5.23], "Si78": [8.92, 1.62, 9.87], "Si79": [9.34, 8.07, 4.35], "Si80": [0.84, 3.38, 6.35], "Si81": [9.26, 5.02, 0.46], "Si82": [5.87, 5.29, 7.54], "Si83": [10.4, 5.42, 7.49], "Si84": [5.35, 7.23, 2.63], "Si85": [7.79, 5.95, 8.82], "Si86": [7.97, 2.89, 2.5], "Si87": [0.63, 3.56, 9.45], "Si88": [6.81, 3.87, 5.22], "Si89": [6.26, 8.34, 7.6], "Si90": [1.91, 5.74, 4.95], "Si91": [9.7, 7.76, 7.34], "Si92": [5.56, 1.5, 6.33], "Si93": [8.32, 10.19, 8.65], "Si94": [6.71, 3.36, 0.37], "Si95": [8.81, 0.06, 2.5], "Si96": [3.34, 4.7, 8.97], "Si97": [7.46, 9.94, 11.36], "Si98": [8.1, 5.7, 3.0], "Si99": [3.16, 2.06, 9.98], "Si100": [0.45, 6.52, 2.19], "Si101": [6.74, 6.39, 0.4], "Si102": [1.89, 6.0, 10.43], "Si103": [9.05, 1.78, 6.37], "Si104": [2.88, 2.01, 1.82], "Si105": [3.81, 3.69, 6.05], "Si106": [0.2, 1.76, 3.68], "Si107": [4.66, 10.0, 5.84], "Si108": [2.61, 1.06, 7.12], "Si109": [0.65, 9.73, 8.48], "Si110": [2.79, 7.73, 1.17], "Si111": [4.08, 7.78, 5.33], "Si112": [5.81, 0.81, 1.54], "H113": [4.92, 8.05, 9.3]}}, "gap_in_hse06_ev": 4.44, "gap_in_r2scan_ev": 3.48, "levels": [{"charges": "+1/0", "above_valence_edge_in_hse06_ev": 2.65, "below_conduction_edge_in_hse06_ev": 1.78, "above_valence_edge_in_r2scan_ev": 1.81, "notes_on_hse06": ["Here the spin changes on the atoms beside the H, and hardly on the H itself."]}, {"charges": "0/−1", "above_valence_edge_in_hse06_ev": 2.64, "below_conduction_edge_in_hse06_ev": 1.8, "above_valence_edge_in_r2scan_ev": 2.01, "notes_on_hse06": ["Here a carrier lies mainly on the film's atoms beyond the defect's first neighbours at charge −1, in a trap that the film has anyway or that the defect made."]}, {"charges": "+1/−1", "above_valence_edge_in_hse06_ev": 2.64, "below_conduction_edge_in_hse06_ev": 1.79, "above_valence_edge_in_r2scan_ev": 1.91, "notes_on_hse06": ["Here a carrier lies mainly on the film's atoms beyond the defect's first neighbours at charge −1, in a trap that the film has anyway or that the defect made."]}], "vertical_levels": [{"from_charge": "0", "to_charge": "+1", "above_valence_edge_in_hse06_ev": 0.21, "below_conduction_edge_in_hse06_ev": 4.23}, {"from_charge": "0", "to_charge": "−1", "above_valence_edge_in_hse06_ev": 3.8, "below_conduction_edge_in_hse06_ev": 0.64}], "states_in_hse06": [{"charge": "+1", "unpaired_electrons": 0, "carriers": "on or beside the defect", "lowest_of_the_charges_tried_at_fermi_levels": "below 2.64 eV", "formation_energy_in_hse06_ev": -2.35, "formation_energy_in_r2scan_ev": -1.6, "correction_included_in_hse06_ev": 0.25, "bonds_of_the_added_H": "N at 1.01 Å", "unpaired_electrons_tried_in_either_method": [0], "starts": {"HSE06": 1, "r²SCAN": 23}, "largest_force_ev_per_angstrom": 0.019, "relaxed_positions_of_atoms_that_moved_over_0.15_angstrom": {"Si93": [8.43, 10.28, 8.52], "H113": [6.15, 10.34, 8.52]}}, {"charge": "0", "unpaired_electrons": 1, "carriers": "on or beside the defect", "formation_energy_in_hse06_ev": 0.3, "formation_energy_in_r2scan_ev": 0.21, "bonds_of_the_added_H": "N at 1.02 Å", "atoms_with_most_spin": [{"atom": "Si97", "spin": 0.65, "from_the_added_atom_angstrom": 2.6, "bonds": "N at 1.72, N at 1.78, N at 1.83 Å"}], "unpaired_electrons_tried_in_either_method": [1], "starts": {"HSE06": 1, "r²SCAN": 28}, "largest_force_ev_per_angstrom": 0.046, "relaxed_positions_of_atoms_that_moved_over_0.15_angstrom": {"N1": [5.62, 11.03, 11.1], "N54": [4.61, 2.85, 10.15], "N55": [8.94, 0.09, 6.1], "Si70": [5.02, 9.12, 0.36], "Si93": [8.43, 10.26, 8.54], "Si97": [7.99, 9.53, 11.57], "H113": [6.66, 9.31, 9.38]}}, {"charge": "−1", "unpaired_electrons": 0, "carriers": "some trapped elsewhere in the film", "lowest_of_the_charges_tried_at_fermi_levels": "above 2.64 eV", "formation_energy_in_hse06_ev": 2.94, "formation_energy_in_r2scan_ev": 2.22, "correction_included_in_hse06_ev": 0.2, "bonds_of_the_added_H": "N at 1.04 Å", "trapped_pairs": [{"what": "a pair of electrons", "mainly_on": [{"atom": "Si97", "share": 0.53, "from_the_added_atom_angstrom": 2.7, "bonds": "N at 1.80, N at 1.93, N at 2.01 Å"}]}], "other_minima": [{"uncorrected_energy_over_this_in_hse06_ev": 0.52, "unpaired_electrons": 0, "carriers": "on or beside the defect"}], "unpaired_electrons_tried_in_either_method": [0], "starts": {"HSE06": 2, "r²SCAN": 18}, "largest_force_ev_per_angstrom": 0.041, "relaxed_positions_of_atoms_that_moved_over_0.15_angstrom": {"N1": [5.58, 11.08, 11.1], "N5": [6.87, 9.49, 8.46], "N54": [4.58, 2.9, 10.07], "Si70": [5.06, 9.13, 0.35], "Si96": [3.43, 4.55, 9.09], "Si97": [8.22, 9.36, 11.68], "H113": [6.71, 9.16, 9.43]}}]}